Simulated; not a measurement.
{"formula": "NiRu2Pt", "space_group": "Pmma", "property": "Bader charges", "method": {"name": "r²SCAN, with Bader's analysis of the density", "program": "our DFT code", "known_error": "In our tests on over 100 crystals, our DFT code's and VASP's mean charges of an element differed by 0.01 e in the median, and by about 0.3 e at most, in perchlorates, where our DFT code's match a calculation with all the electrons."}, "notes": ["A Bader charge is not an oxidation state: in a salt it's usually smaller, and in an alloy it also counts how the atoms share the space.", "Our own script averages the atoms' charges, and gives any maximum of the density on a bond between two like atoms of a non-metal or metalloid to those atoms.", "Electrons between the atoms, as in an electride, count as an atom's unless the density has a maximum there.", "The values leave out spin–orbit coupling."], "caution": "The crystal's structure or ground state is in some doubt; see the notes after the results.", "structure": {"cell": {"a": 3.764, "b": 3.724, "c": 7.602}, "sites": [["Ni", "2e", 0.25, 0, 0.1284], ["Ru", "2e", 0.25, 0, 0.6179], ["Ru", "2f", 0.25, 0.5, 0.3807], ["Pt", "2f", 0.25, 0.5, 0.8741]], "relaxed_in": "r²SCAN", "starting_structure": "a calculated one from the Alexandria database"}, "values": {"mean_charges_e": {"Ni": 0.26, "Ru": 0.13, "Pt": -0.51}, "mean_basin_volumes_Å3": {"Ni": 10.4, "Ru": 13.1, "Pt": 16.6}}, "ground_state": {"method": "r²SCAN", "program": "our DFT code", "energy_above_hull_meV_per_atom": 83, "magnetic_order": "antiferromagnetic"}, "notes_on_the_results": {"notes": ["The remaining notes are on the crystal's structure and ground state.", "DFT often gives a metal weak moments that the real one lacks, so this one's may not be real."]}, "run_times": {"this_property": ["Our DFT code, r²SCAN single point with Bader charges (16 atoms, 400 k-points, spin-polarised): 87 s on 16 vCPUs (Intel Xeon)."]}}